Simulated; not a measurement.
{"formula": "MgAg5Ga6", "space_group": "C2/m", "property": "relaxed structure and formation energy", "method": {"name": "r²SCAN", "program": "dft", "known_error": "On alloys and other crystals with few anions or none in our tests, it missed measured formation enthalpies by 0.05 eV per atom and volumes by 1.5% on average. Its competing phases and elements may have used any of our builds. Put on one zero, their energies agreed within 0.13 meV per atom in nine of ten, but about one magnetic run in fifty ended in another state."}, "notes": ["A learned potential took the relaxation's first steps, and DFT finished it. No distortion of lower symmetry was looked for, except any that an order of spins or orbitals brings, so the crystal may be unstable against one.", "The hull is built from a list of measured and predicted phases of these elements, in the same method. Most of those were relaxed by a learned potential and then loosely by DFT, which in a few left the potential's cell as it was.", "In our tests the cohesive energies of 22 transition metals missed by 0.4 eV per atom on average, and a compound carries its elements' errors in proportion.", "The states at the Fermi level are averaged over about 0.1 eV.", "A label such as Ag1 counts that element's sites, in the structure's order.", "The formation energy is relative to hcp Mg, fcc Ag and α-Ga.", "Our list of phases has no other structure of this formula, so none was compared."], "structure": {"cell": {"a": 9.124, "b": 8.916, "c": 5.184, "beta": 101.23}, "sites": [["Mg", "2a", 0, 0, 0], ["Ag", "2d", 0, 0.5, 0.5], ["Ag", "4g", 0, 0.3313, 0], ["Ag", "4h", 0, 0.1667, 0.5], ["Ga", "4i", 0.2528, 0, 0.738], ["Ga", "8j", 0.2457, 0.3323, 0.7512]], "relaxed_in": "r²SCAN", "before_relaxation": {"source": "a calculated one from the Alexandria database", "space_group": "C2/m", "cell": {"a": 9.209, "b": 8.896, "c": 5.381, "beta": 102.25}, "sites": [["Mg", "2a", 0, 0, 0], ["Ag", "2d", 0, 0.5, 0.5], ["Ag", "4g", 0, 0.33, 0], ["Ag", "4h", 0, 0.1657, 0.5], ["Ga", "4i", 0.2542, 0, 0.7432], ["Ga", "8j", 0.2455, 0.3319, 0.7497]]}}, "values": {"formation_energy_eV_per_atom": 0.013, "energy_above_hull_meV_per_atom": 60, "cohesive_energy_eV_per_atom": 2.75, "band_gap_eV": 0.0, "states_at_fermi_level_per_eV_per_atom": 0.3, "unenhanced_sommerfeld_coefficient_mJ_per_K2_per_mol_of_atoms": 0.71, "density_g_per_cm3": 7.88, "volume_Å3_per_atom": 17.24, "magnetic_order": "none", "dimensions_of_bonding": 3, "is_polar": false, "nearest_neighbours_Å": {"Ag–Ga": 2.77, "Mg–Ga": 2.85}, "neighbours": {"Mg": "6 Ga (4 at 2.85 and 2 at 2.90 Å) and 6 Ag (2 at 2.95 and 4 at 2.99 Å) [cuboctahedron]", "Ag1": "6 Ga (2 at 2.77 and 4 at 2.80 Å) and 6 Ag (2 at 2.97 and 4 at 3.00 Å) [cuboctahedron]", "Ag2": "6 Ga (2 at 2.80 and 4 at 2.83 Å), 1 Mg at 2.95 Å and 5 Ag (2 at 2.98, 2 at 3.00 and 1 at 3.01 Å) [cuboctahedron]", "Ag3": "6 Ga (2 at 2.79, 2 at 2.82 and 2 at 2.87 Å), 4 Ag (2 at 2.97 and 2 at 2.98 Å) and 2 Mg at 2.99 Å [cuboctahedron]", "Ga1": "5 Ag (1 at 2.77, 2 at 2.82 and 2 at 2.83 Å), 1 Mg at 2.90 Å and 6 Ga (2 at 2.95, 2 at 2.96 and 2 at 3.04 Å) [cuboctahedron]", "Ga2": "5 Ag at 2.79 to 2.87 Å, 1 Mg at 2.85 Å and 6 Ga at 2.95 to 3.04 Å [cuboctahedron]"}, "lowest_mixture_of_other_formulas": [{"formula": "Ag3Ga", "space_group": "R3", "share_of_atoms": 0.556, "formation_energy_eV_per_atom": -0.014, "structure_is_by_analogy": true}, {"formula": "Mg2Ga5", "space_group": "I4/mmm", "share_of_atoms": 0.292, "formation_energy_eV_per_atom": -0.137, "structure_is_from": "the Materials Project"}, {"formula": "Ga", "share_of_atoms": 0.153}], "energy_above_that_mixture_meV_per_atom": 60}, "notes_on_the_results": {"notes": ["The relaxed crystal is itself among the listed phases, one from Alexandria.", "No lower state came from starting with parallel spins."]}, "run_times": {"relaxation_and_ground_state": ["The learned potential PET-MAD, first guess at the structure, which DFT may not use (12 atoms): 19 s on 4 vCPUs (AMD EPYC).", "r²SCAN single point, 2 runs (12 atoms): 14 s (180 k-points, light settings) and 18 s (48 k-points, spin-polarised) on 4 vCPUs (AMD EPYC).", "r²SCAN single point, 3 runs (12 atoms): from 11 s (180 k-points, spin-polarised, light settings) to 15 s (500 k-points) on 16 vCPUs, summing to 38 s.", "r²SCAN relaxation, 2 runs (12 atoms): 25 s (196 k-points, 10 steps) and 28 s (500 k-points, 5 steps) on 16 vCPUs (AMD EPYC).", "r²SCAN single point with band energies (12 atoms, 252 k-points, bands at 320 k-points): 19 s on 16 vCPUs (AMD EPYC).", "Together these used 33 vCPU-minutes."]}}